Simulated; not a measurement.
{"series": "recombinative desorption, as the cover of the other sites changes (reaction: H* + H* → H₂(g); crystal: Si₀.₂₅Ge₀.₇₅; face: (001)-2×1; at the two atoms of one dimer (Si–H and Si–H))", "what_changes": "the cover of the other sites", "about": "These values are gathered from the members' own records, and the series may have further members that aren't given here. A pair of members is compared in the methods that have both. The methods disagree on it if two put it in opposite orders, each by more than any stated margin, and it's otherwise too close to tell if one is within that margin. Signs are counted likewise. A percentage is null where the mean size is within the margin. Agreement between methods doesn't show that they're right.", "quantities": [{"quantity": "the barrier from the lowest earlier minimum on the surface to the saddle, in eV", "methods_and_checks": [{"for": ["H"], "about": "Plane-wave PAW DFT on slabs in the DFT code, with no zero-point terms. A learned potential proposed the structures, r²SCAN+rVV10 converged them, and any other method is a single point on those. This sort of step missed our check against measurements. Against 6 measured barriers to the desorption of H₂ from Si, Ge and diamond, and of HCl and HBr from Ge, with zero-point terms added and the lowest of our mechanisms for each, r²SCAN+rVV10 was off by 0.33 eV on average (15% of their mean size), and too high in 4. On the same structures the error was 0.34 eV (15%) in HSE06-D3(BJ), 0.43 eV (19%) in rev-vdW-DF2, 0.49 eV (21%) in RPBE. Of 8 differences over 0.3 eV between those cases, r²SCAN+rVV10 had the right sign in 8, and was off by 0.63 eV (39%) on average. Most of the references rest on desorption peaks with an assumed prefactor, and are uncertain by about 15%. The largest misses, on diamond, are each for one mechanism. RPBE has no dispersion term, so can put a state that dispersion binds, as it does a large adsorbed molecule, far too high. The methods' agreement is therefore also counted without it. A value “on a cluster” is a hybrid's on the slab, corrected to the named method on a cluster that is cut from it, and so isn't independent of that hybrid's."}, {"for": ["none"], "about": "Plane-wave PAW DFT on slabs in the DFT code, with no zero-point terms. A learned potential proposed the structures, r²SCAN+rVV10 converged them, and any other method is a single point on those. This sort of step missed our check against measurements. Against 6 measured barriers to the desorption of H₂ from Si, Ge and diamond, and of HCl and HBr from Ge, with zero-point terms added and the lowest of our mechanisms for each, r²SCAN+rVV10 was off by 0.33 eV on average (15% of their mean size), and too high in 4. On the same structures the error was 0.34 eV (15%) in HSE06-D3(BJ), 0.43 eV (19%) in rev-vdW-DF2, 0.49 eV (21%) in RPBE. Of 8 differences over 0.3 eV between those cases, r²SCAN+rVV10 had the right sign in 8, and was off by 0.63 eV (39%) on average. Most of the references rest on desorption peaks with an assumed prefactor, and are uncertain by about 15%. The largest misses, on diamond, are each for one mechanism. RPBE has no dispersion term, so can put a state that dispersion binds, as it does a large adsorbed molecule, far too high. The methods' agreement is therefore also counted without it."}], "members": [{"member": "H", "r²SCAN+rVV10": 2.64, "HSE06-D3(BJ)": 2.61, "rev-vdW-DF2": 2.43, "RPBE": 2.45, "ωB97M-V on a cluster": 2.84}, {"member": "none", "r²SCAN+rVV10": 2.46, "HSE06-D3(BJ)": 2.42, "rev-vdW-DF2": 2.26, "RPBE": 2.27}], "agreement": {"margin": 0.03, "all methods but RPBE and ωB97M-V on a cluster": {"on_each_member's_sign": {"agree": 2, "disagree": 0}, "on_each_pair's_order": {"agree": 1, "disagree": 0}}, "all methods": {"on_each_member's_sign": {"agree": 2, "disagree": 0}, "on_each_pair's_order": {"agree": 1, "disagree": 0}}, "HSE06-D3(BJ) against r²SCAN+rVV10": {"on_each_member's_sign": {"agree": 2, "disagree": 0}, "on_each_pair's_order": {"agree": 1, "disagree": 0}, "mean_difference": -0.035, "mean_absolute_difference_as_percent_of_the_mean_size": 1.4, "mean_absolute_difference_in_changes_between_members_as_percent_of_their_mean_size": 5.6}, "rev-vdW-DF2 against r²SCAN+rVV10": {"on_each_member's_sign": {"agree": 2, "disagree": 0}, "on_each_pair's_order": {"agree": 1, "disagree": 0}, "mean_difference": -0.205, "mean_absolute_difference_as_percent_of_the_mean_size": 8.0, "mean_absolute_difference_in_changes_between_members_as_percent_of_their_mean_size": 5.6}, "RPBE against r²SCAN+rVV10": {"on_each_member's_sign": {"agree": 2, "disagree": 0}, "on_each_pair's_order": {"agree": 1, "disagree": 0}, "mean_difference": -0.19, "mean_absolute_difference_as_percent_of_the_mean_size": 7.5, "mean_absolute_difference_in_changes_between_members_as_percent_of_their_mean_size": 0.0}}}, {"quantity": "the largest rise on the whole way from the reactants to the products, any desorption included, in eV", "methods_and_checks": [{"for": ["H"], "about": "Plane-wave PAW DFT on slabs in the DFT code, with no zero-point terms. A learned potential proposed the structures, r²SCAN+rVV10 converged them, and any other method is a single point on those. This sort of step missed our check against measurements. Against 6 measured barriers to the desorption of H₂ from Si, Ge and diamond, and of HCl and HBr from Ge, with zero-point terms added and the lowest of our mechanisms for each, r²SCAN+rVV10 was off by 0.33 eV on average (15% of their mean size), and too high in 4. On the same structures the error was 0.34 eV (15%) in HSE06-D3(BJ), 0.43 eV (19%) in rev-vdW-DF2, 0.49 eV (21%) in RPBE. Of 8 differences over 0.3 eV between those cases, r²SCAN+rVV10 had the right sign in 8, and was off by 0.63 eV (39%) on average. Most of the references rest on desorption peaks with an assumed prefactor, and are uncertain by about 15%. The largest misses, on diamond, are each for one mechanism. RPBE has no dispersion term, so can put a state that dispersion binds, as it does a large adsorbed molecule, far too high. The methods' agreement is therefore also counted without it. A value “on a cluster” is a hybrid's on the slab, corrected to the named method on a cluster that is cut from it, and so isn't independent of that hybrid's."}, {"for": ["none"], "about": "Plane-wave PAW DFT on slabs in the DFT code, with no zero-point terms. A learned potential proposed the structures, r²SCAN+rVV10 converged them, and any other method is a single point on those. This sort of step missed our check against measurements. Against 6 measured barriers to the desorption of H₂ from Si, Ge and diamond, and of HCl and HBr from Ge, with zero-point terms added and the lowest of our mechanisms for each, r²SCAN+rVV10 was off by 0.33 eV on average (15% of their mean size), and too high in 4. On the same structures the error was 0.34 eV (15%) in HSE06-D3(BJ), 0.43 eV (19%) in rev-vdW-DF2, 0.49 eV (21%) in RPBE. Of 8 differences over 0.3 eV between those cases, r²SCAN+rVV10 had the right sign in 8, and was off by 0.63 eV (39%) on average. Most of the references rest on desorption peaks with an assumed prefactor, and are uncertain by about 15%. The largest misses, on diamond, are each for one mechanism. RPBE has no dispersion term, so can put a state that dispersion binds, as it does a large adsorbed molecule, far too high. The methods' agreement is therefore also counted without it."}], "members": [{"member": "H", "r²SCAN+rVV10": 2.64, "HSE06-D3(BJ)": 2.61, "rev-vdW-DF2": 2.43, "RPBE": 2.45, "ωB97M-V on a cluster": 2.84}, {"member": "none", "r²SCAN+rVV10": 2.46, "HSE06-D3(BJ)": 2.42, "rev-vdW-DF2": 2.26, "RPBE": 2.27}], "agreement": {"margin": 0.03, "all methods but RPBE and ωB97M-V on a cluster": {"on_each_member's_sign": {"agree": 2, "disagree": 0}, "on_each_pair's_order": {"agree": 1, "disagree": 0}}, "all methods": {"on_each_member's_sign": {"agree": 2, "disagree": 0}, "on_each_pair's_order": {"agree": 1, "disagree": 0}}, "HSE06-D3(BJ) against r²SCAN+rVV10": {"on_each_member's_sign": {"agree": 2, "disagree": 0}, "on_each_pair's_order": {"agree": 1, "disagree": 0}, "mean_difference": -0.035, "mean_absolute_difference_as_percent_of_the_mean_size": 1.4, "mean_absolute_difference_in_changes_between_members_as_percent_of_their_mean_size": 5.6}, "rev-vdW-DF2 against r²SCAN+rVV10": {"on_each_member's_sign": {"agree": 2, "disagree": 0}, "on_each_pair's_order": {"agree": 1, "disagree": 0}, "mean_difference": -0.205, "mean_absolute_difference_as_percent_of_the_mean_size": 8.0, "mean_absolute_difference_in_changes_between_members_as_percent_of_their_mean_size": 5.6}, "RPBE against r²SCAN+rVV10": {"on_each_member's_sign": {"agree": 2, "disagree": 0}, "on_each_pair's_order": {"agree": 1, "disagree": 0}, "mean_difference": -0.19, "mean_absolute_difference_as_percent_of_the_mean_size": 7.5, "mean_absolute_difference_in_changes_between_members_as_percent_of_their_mean_size": 0.0}}}, {"quantity": "the reaction energy, in eV", "methods_and_checks": [{"for": ["H"], "about": "Plane-wave PAW DFT on slabs in the DFT code, with no zero-point terms. A learned potential proposed the structures, r²SCAN+rVV10 converged them, and any other method is a single point on those. This sort of step missed our check against measurements. Against 6 measured barriers to the desorption of H₂ from Si, Ge and diamond, and of HCl and HBr from Ge, with zero-point terms added and the lowest of our mechanisms for each, r²SCAN+rVV10 was off by 0.33 eV on average (15% of their mean size), and too high in 4. On the same structures the error was 0.34 eV (15%) in HSE06-D3(BJ), 0.43 eV (19%) in rev-vdW-DF2, 0.49 eV (21%) in RPBE. Of 8 differences over 0.3 eV between those cases, r²SCAN+rVV10 had the right sign in 8, and was off by 0.63 eV (39%) on average. Most of the references rest on desorption peaks with an assumed prefactor, and are uncertain by about 15%. The largest misses, on diamond, are each for one mechanism. RPBE has no dispersion term, so can put a state that dispersion binds, as it does a large adsorbed molecule, far too high. The methods' agreement is therefore also counted without it. A value “on a cluster” is a hybrid's on the slab, corrected to the named method on a cluster that is cut from it, and so isn't independent of that hybrid's."}, {"for": ["none"], "about": "Plane-wave PAW DFT on slabs in the DFT code, with no zero-point terms. A learned potential proposed the structures, r²SCAN+rVV10 converged them, and any other method is a single point on those. This sort of step missed our check against measurements. Against 6 measured barriers to the desorption of H₂ from Si, Ge and diamond, and of HCl and HBr from Ge, with zero-point terms added and the lowest of our mechanisms for each, r²SCAN+rVV10 was off by 0.33 eV on average (15% of their mean size), and too high in 4. On the same structures the error was 0.34 eV (15%) in HSE06-D3(BJ), 0.43 eV (19%) in rev-vdW-DF2, 0.49 eV (21%) in RPBE. Of 8 differences over 0.3 eV between those cases, r²SCAN+rVV10 had the right sign in 8, and was off by 0.63 eV (39%) on average. Most of the references rest on desorption peaks with an assumed prefactor, and are uncertain by about 15%. The largest misses, on diamond, are each for one mechanism. RPBE has no dispersion term, so can put a state that dispersion binds, as it does a large adsorbed molecule, far too high. The methods' agreement is therefore also counted without it."}], "members": [{"member": "H", "r²SCAN+rVV10": 2.16, "HSE06-D3(BJ)": 2.13, "rev-vdW-DF2": 1.84, "RPBE": 1.74, "ωB97M-V on a cluster": 2.27}, {"member": "none", "r²SCAN+rVV10": 2.03, "HSE06-D3(BJ)": 1.97, "rev-vdW-DF2": 1.69, "RPBE": 1.56}], "agreement": {"margin": 0.03, "all methods but RPBE and ωB97M-V on a cluster": {"on_each_member's_sign": {"agree": 2, "disagree": 0}, "on_each_pair's_order": {"agree": 1, "disagree": 0}}, "all methods": {"on_each_member's_sign": {"agree": 2, "disagree": 0}, "on_each_pair's_order": {"agree": 1, "disagree": 0}}, "HSE06-D3(BJ) against r²SCAN+rVV10": {"on_each_member's_sign": {"agree": 2, "disagree": 0}, "on_each_pair's_order": {"agree": 1, "disagree": 0}, "mean_difference": -0.045, "mean_absolute_difference_as_percent_of_the_mean_size": 2.1, "mean_absolute_difference_in_changes_between_members_as_percent_of_their_mean_size": 23.1}, "rev-vdW-DF2 against r²SCAN+rVV10": {"on_each_member's_sign": {"agree": 2, "disagree": 0}, "on_each_pair's_order": {"agree": 1, "disagree": 0}, "mean_difference": -0.33, "mean_absolute_difference_as_percent_of_the_mean_size": 15.8, "mean_absolute_difference_in_changes_between_members_as_percent_of_their_mean_size": 15.4}, "RPBE against r²SCAN+rVV10": {"on_each_member's_sign": {"agree": 2, "disagree": 0}, "on_each_pair's_order": {"agree": 1, "disagree": 0}, "mean_difference": -0.445, "mean_absolute_difference_as_percent_of_the_mean_size": 21.2, "mean_absolute_difference_in_changes_between_members_as_percent_of_their_mean_size": 38.5}}}]}